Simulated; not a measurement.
{"formula": "AgIn2SbTe2", "space_group": "Cmc2_1", "property": "point defect", "of": {"defect": "V on In's site"}, "method": {"name": "HSE06 supercell at one k-point, with the atoms held where r²SCAN+rVV10 left them after a search in PBEsol, and corrected for its size", "program": "VASP 6.6.1, with our DFT code for the band gap and the permittivities, and pydefect 0.10.1 for the correction", "known_error": "Twelve levels of V to Ni in five semiconductors, none an oxide or halide, lay 0.2 eV too near the valence band on average and up to 0.75."}, "notes": ["Where V has a partly filled d or f shell, its levels are less sure, since its structures and spins come from semilocal functionals, and a hybrid too can misplace such a shell.", "Only the nearest neighbours are listed, so longer bonds may be left out.", "The remaining notes are on the crystal's structure and ground state.", "r²SCAN+rVV10 puts Cu's and Ag's filled d levels too high, so such a compound's gap is typically 0.6 to 1.1 eV too narrow, and can close."], "caution": "Some of these results are doubtful; see the notes after them.", "values": {"host_band_gap_eV": 0.47, "stable_charges": [0, -1], "transition_levels": [{"charges": "0/-1", "above_valence_band_eV": 0.38, "below_conduction_band_eV": 0.09}]}, "structure": {"cell": {"a": 13.727, "b": 7.895, "c": 7.571}, "sites": [["Ag", "4a", 0, 0.1789, 0], ["In", "8b", 0.154, 0.3202, 0.4859], ["Sb", "4a", 0, 0.1376, 0.3532], ["Te", "8b", 0.168, 0.3369, 0.8666]], "relaxed_in": "r²SCAN+rVV10", "starting_structure": "a calculated one from the Alexandria database"}, "ground_state": {"method": "r²SCAN+rVV10", "program": "our DFT code", "energy_above_hull_meV_per_atom": 85, "magnetic_order": "none"}, "notes_on_the_results": {"notes": ["Charges from +2 to −2 were calculated, in a supercell of 48 atoms whose images lie 10.9 Å apart. There, at one mean-value k-point, away from Γ, VASP relaxed 28 defect structures with PBEsol, and then, with r²SCAN+rVV10, the best at each charge that the defect held. A relaxation stops, often at its first step in the second functional, once it is predicted to gain under 4 meV more in the first or 8 meV in the second, and that gain is counted. One that runs out of steps may have up to 50 meV left. The size correction (after Kumagai and Oba) uses a static permittivity of 13.1 to 16.0 by axis, from our DFT code's perturbation theory with r²SCAN. That functional gives this crystal a direct gap of only 0.37 eV, so the permittivity is a rough one, from a coarse k-mesh that avoids the points of high symmetry.", "VASP then ran HSE06 on three of the defect's structures and on the perfect cell, with the atoms held. Those are the states that were stable in r²SCAN or might become so, with any other spin that lay lowest in PBEsol but that neither of the two could hold, and the hybrid hasn't tested any other charge. The valence-band top is the perfect cell's highest level, moved by r²SCAN's step from its k-point to the true top, and the gap of 0.5 eV is HSE06's by our DFT code. These values leave out spin–orbit coupling, which narrows the ground state's gap by 0.08 eV.", "As the Fermi level rises through the gap, the defect's charge goes from 0 to −1. (0/−1) lies 0.38 eV above the valence-band top and 0.09 eV below the conduction-band bottom. No positive state was found to be stable in the gap.", "Counting from the valence-band top, the study from r²SCAN+rVV10's energies, in the same gap, has no level in the gap.", "At a charge of 0, with two unpaired electrons and 84% of the atoms' spin on one V, it has 1 Sb at 2.62 Å and 3 Te at 2.68 to 2.71 Å, where In had 1 Sb at 2.75 Å and 3 Te at 2.86 to 2.89 Å. At a charge of −1, with three unpaired electrons and 90% of the atoms' spin on one V, it has 1 Sb at 2.66 Å and 3 Te at 2.70 to 2.72 Å, where In had 1 Sb at 2.75 Å and 3 Te at 2.86 to 2.89 Å, and lies 0.4 Å off the site.", "In HSE06 some of the charge is in a band at a charge of +2, so that state is left out.", "The level (0/−1) lies so near the conduction-band bottom that the charge −1 may not be stable."]}, "run_times": {"this_property": ["Our DFT code, r²SCAN single point, 2 runs (12 atoms): 17 s (3×3×3 k-mesh) and 32 s (96 k-points) on 4 vCPUs (AMD EPYC).", "Our DFT code, r²SCAN single point with band energies (12 atoms, 72 k-points, bands at 76 k-points): 24 s on 16 vCPUs (AMD EPYC).", "Our DFT code, r²SCAN single point with band energies, 5 runs (12 atoms, 72 k-points): from 34 s (bands at 7 k-points) to 37 s (bands at 10 k-points) on 4 vCPUs (AMD EPYC), summing to 2.9 min.", "Our DFT code, HSE06 single point with band energies, 2 runs (12 atoms, 36 k-points): 3.8 min (bands at 4 k-points) and 5.8 min (bands at 3 k-points) on 16 vCPUs (Intel Xeon).", "Our DFT code, HSE06 single point (12 atoms, 36 k-points): 4.2 min on 16 vCPUs (Intel Xeon).", "Our DFT code, r²SCAN single point with band energies (12 atoms, 60 k-points, bands at 4 k-points): 22 s on 4 vCPUs (Intel Xeon).", "Our DFT code, r²SCAN DFPT permittivity and Born charges with their ground state (12 atoms, 3×3×3 k-mesh): 3.1 min on 16 vCPUs (AMD EPYC).", "Our DFT code, r²SCAN DFPT Γ-point phonons with their ground state (12 atoms, 3×3×3 k-mesh): 54 min on 16 vCPUs (Intel Xeon).", "pydefect, finite-size charge corrections, 28 runs: 2 to 4 s each on 4 vCPUs, summing to 63 s.", "Its runs, timed or not, include those on the perfect crystal, and the semilocal search for the defect's structures."]}}